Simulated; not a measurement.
{"title": "Hydrogen transfer between ligands, on α-cristobalite SiO₂(101) with 4.9 single silanols per nm²: first SiH(NMe₂)₃ binds at O–H and loses NMe₂ as HNMe₂; and in this step one grafted NMe₂ takes a hydrogen from another and leaves as HNMe₂", "sort": "hydrogen transfer between ligands", "process": "Steps of this sort occur in a precursor's thermal decomposition, as in chemical vapour deposition. These molecules and this surface are one of many combinations that were calculated for comparison, and need not be a working process.", "equation": "O–SiH(NMe₂)₂* → O–SiH(NMeCH₂)* + HNMe₂", "notation": "A star marks what is bound to the surface. The atoms before a grafted atom count the surface's hydrogens that its ligands have taken, and it may be bonded to more. NMe₂ is dimethylamido.", "surface": "α-cristobalite SiO₂(101) with 4.9 single silanols per nm², carrying the product of O–H* + SiH(NMe₂)₃ → O–SiH(NMe₂)₂* + HNMe₂. Its Si atom is bonded to one O of the face's own", "molecules": ["SiH(NMe₂)₃, tris(dimethylamino)silane (3DMAS)", "HNMe₂, dimethylamine"], "series": [{"series": "on several surfaces: first SiH(NMe₂)₃ binds at X–H and loses NMe₂ as HNMe₂; and in this step one grafted NMe₂ takes a hydrogen from another and leaves as HNMe₂", "what_changes": "the surface", "here": "α-cristobalite SiO₂(101) with 4.9 single silanols per nm²"}], "method": {"slab": "The slab was cut from the bulk crystal, with two sheets of tetrahedra. Its lowest layers are held at the bulk's places, and their cut bonds are capped with H. Its top was annealed with the learned potential PET-MAD-S 1.6, and r²SCAN+rVV10 then chose among several forms. The cell has r²SCAN+rVV10's own lattice constants. For this record DFT relaxed all but the 40 held atoms of the slab's 131 (Si₃₃C₄H₂₈N₂O₆₄), in a periodic cell of 12.86 by 12.86 Å at 99° (1.63 nm²) that is 25 Å high.", "dft": "Plane-wave PAW DFT in our DFT code, with a cutoff of 540 eV (around which the plane waves fade out), the Γ point alone, Gaussian smearing of 0.01 eV and a dipole correction. Each gas is one molecule in a box, at the same cutoff. Structures were converged on r²SCAN+rVV10's own forces, to 0.03 eV/Å unless a doubt says otherwise, by our optimiser, in which a learned potential only chooses the next point. Each energy is then a single point with a search for lower electronic states, magnetic ones included. The values in HSE06-D3(BJ), rev-vdW-DF2, RPBE and ωB97M-V are such single points on r²SCAN+rVV10's structures, and not those methods' own minima or saddles. RPBE has no dispersion term, so can put a state that dispersion binds, as it does a large adsorbed molecule, far too high.", "search": "Paths were searched with the potential PET-MAD (PET-MAD-S 1.6, learned from r²SCAN without spin), with D3(BJ) added. From 4 choices of reacting atoms it relaxed 224 poses with the bonds half made, tried to climb from 32 of them to saddles, and drove the bonds from 20 other starts, and found 41 paths, repeats included. A second learned potential made 168 further searches for saddles. 9 of the lowest paths were then tried in DFT. The record gives one that runs downhill from the gas if there is one, and otherwise the lowest, preferring those without side reactions. Each saddle has a negative curvature in DFT, and was followed down on both sides. A lower path, or another reaction altogether, may exist.", "clusters": "A value “on a cluster” is the slab's in ωB97M-V, plus the named method's less ωB97M-V's on C4H18N2O2Si2, which is cut from each structure around the reacting atoms, with H on its 4 cut bonds. A gas is its own cluster. Those runs are our DFT code's, all-electron and scalar-relativistic, with the functionals in x2c-TZVPPall with added diffuse functions, and with no counterpoise correction. CCSD(T) is on restricted Hartree–Fock orbitals, with a frozen core and frozen natural orbitals, in x2c-TZVPPall, and MP2 adds the step to x2c-QZVPPall with diffuse functions, without extrapolating. Whatever the cluster leaves out, such as most of a molecule's binding by dispersion, stays the hybrid's. As a test of the cut, the change from r²SCAN+rVV10 to ωB97M-V in the barrier differs by 0.00 eV between cluster and slab, or 0% of that value.", "zero_point_terms": "They are harmonic, from the vibrations of 19 atoms at and around the reacting bonds, with all the others held. Each is for r²SCAN+rVV10's own states, and needn't suit a method whose value is between others.", "warnings": "The optimiser's points go through the program's interface for dynamics, which can warn of a trajectory's energy whenever the search jumps to an unrelated structure. A real change of electronic state at a given structure shows against its single point, and is then listed as a doubt."}, "known_errors": ["This sort of step hasn't been checked against measurements. Where 17 of our saddles' energies from the gas were set against experiments, mostly for small molecules on silicon and metals, r²SCAN+rVV10 was off by 0.38 eV on average (70% of their mean size), and too low in 16. On the same structures the error was 0.30 eV (55%) in rev-vdW-DF2, 0.28 eV (51%) in RPBE.", "In 97 random steps of this kind, searched with one potential, a second search with twice the tries found a path more than 0.1 eV lower, or one with no barrier, in 16, where barriers averaged 0.9 eV. Three slower ones hadn't ended, and neither search can find a mechanism that wasn't among its routes.", "On our structures, mostly of non-metals, VASP's single points repeated 133 of r²SCAN+rVV10's barriers to 0.008 eV on average (1% of their mean size), and 159 reaction energies to 0.012 eV (1%). A finer k-mesh moved such values by under 0.01 eV on average (under 1%), and by 0.17 eV at most.", "Energies are electronic ones, extrapolated to no smearing, with no zero-point, thermal or entropy terms and no spin–orbit coupling. They hold for this slab and coverage, and the slab's size wasn't varied for this case."], "doubts": ["Some of these results are doubtful; see the notes after them."], "reacting_bonds": {"site_and_mechanism": "from a CH₃ bonded to one N", "bonds_to_form": ["H121–N124", "Si112–C116"], "bonds_to_break": ["C116–H121"], "bonds_free_to_break_or_stay": ["Si112–N124"]}, "outcome": "One saddle was found on the path.", "values": [{"quantity": "barrier", "definition": "The energy of the saddle less that of the surface before the step.", "eV": {"r²SCAN+rVV10": 2.59, "CCSD(T) on a cluster": 2.74, "HSE06-D3(BJ)": 2.6, "rev-vdW-DF2": 2.48, "RPBE": 2.54, "ωB97M-V": 2.7}, "agreement": "The slab's 4 methods with dispersion span 0.22 eV, or 8% of r²SCAN+rVV10's value.", "zero_point_term_to_add_eV": {"r²SCAN+rVV10": -0.13}}, {"quantity": "reverse barrier, with further reactions", "definition": "The energy of the saddle less that of the path's end. It isn't that of the equation as written, since other bonds have changed too (in the path's end, H101–N115 formed).", "eV": {"r²SCAN+rVV10": 1.17, "CCSD(T) on a cluster": 1.26, "HSE06-D3(BJ)": 1.18, "rev-vdW-DF2": 1.13, "RPBE": 1.15, "ωB97M-V": 1.25}, "agreement": "The slab's 4 methods with dispersion span 0.12 eV, or 10% of r²SCAN+rVV10's value.", "zero_point_term_to_add_eV": {"r²SCAN+rVV10": -0.21}}, {"quantity": "reaction energy", "definition": "The energy of the products apart less that of the surface before the step. It's negative where the step releases energy. The surface after was relaxed from this path's end, and may not be in its lowest form.", "eV": {"r²SCAN+rVV10": 2.62, "CCSD(T) on a cluster": 2.69, "HSE06-D3(BJ)": 2.59, "rev-vdW-DF2": 2.48, "RPBE": 1.79, "ωB97M-V": 2.66}, "agreement": "The slab's 4 methods with dispersion agree on the sign, and span 0.18 eV, or 7% of r²SCAN+rVV10's value. RPBE, without dispersion, has the same sign as r²SCAN+rVV10.", "zero_point_term_to_add_eV": {"r²SCAN+rVV10": -0.09}}, {"quantity": "reaction energy before anything leaves, with further reactions", "definition": "The energy of the path's end less that of the surface before the step. It isn't that of the equation as written, since other bonds have changed too (in the path's end, H101–N115 formed).", "eV": {"r²SCAN+rVV10": 1.42, "CCSD(T) on a cluster": 1.49, "HSE06-D3(BJ)": 1.42, "rev-vdW-DF2": 1.35, "RPBE": 1.39, "ωB97M-V": 1.45}, "agreement": "The slab's 4 methods with dispersion agree on the sign, and span 0.10 eV, or 7% of r²SCAN+rVV10's value. RPBE, without dispersion, has the same sign as r²SCAN+rVV10.", "zero_point_term_to_add_eV": {"r²SCAN+rVV10": 0.08}}, {"quantity": "desorption energy of what leaves, with further reactions", "definition": "The energy of the products apart less that of the path's end. It includes the surface's relaxation afterwards, and no barrier to it was searched for. It isn't that of the equation as written, since other bonds have changed too (in the path's end, H101–N115 formed).", "eV": {"r²SCAN+rVV10": 1.2, "CCSD(T) on a cluster": 1.21, "HSE06-D3(BJ)": 1.17, "rev-vdW-DF2": 1.13, "RPBE": 0.4, "ωB97M-V": 1.2}, "agreement": "The slab's 4 methods with dispersion agree on the sign, and span 0.07 eV, or 6% of r²SCAN+rVV10's value. RPBE, without dispersion, has the same sign as r²SCAN+rVV10.", "zero_point_term_to_add_eV": {"r²SCAN+rVV10": -0.16}}], "rate_constants": {"about": "log₁₀ of rates in s⁻¹ over one saddle at one site, by harmonic transition-state theory. Each takes its method's energies, and r²SCAN+rVV10's quantum vibrations of the atoms that the zero-point terms cover, with those under 50 cm⁻¹ raised to that. The spread is that of the methods with dispersion. It isn't the whole error, since tunnelling, other paths, anharmonic motion and the other atoms' entropy are left out. None is given where a barrier is too low for the theory, or from a molecule that the method binds by under 3kT. They haven't been checked against measurements, and aren't rates of growth or etching.", "tables": [{"of": "From the surface before the step over the saddle.", "rates": [{"celsius": 100, "log10_per_second": {"r²SCAN+rVV10": -20.9, "CCSD(T) on a cluster": -22.9, "HSE06-D3(BJ)": -21.0, "rev-vdW-DF2": -19.4, "RPBE": -20.2, "ωB97M-V": -22.3}, "spread_in_decades": 3.5}, {"celsius": 200, "log10_per_second": {"r²SCAN+rVV10": -13.8, "CCSD(T) on a cluster": -15.4, "HSE06-D3(BJ)": -13.9, "rev-vdW-DF2": -12.7, "RPBE": -13.3, "ωB97M-V": -15.0}, "spread_in_decades": 2.7}, {"celsius": 300, "log10_per_second": {"r²SCAN+rVV10": -9.2, "CCSD(T) on a cluster": -10.6, "HSE06-D3(BJ)": -9.3, "rev-vdW-DF2": -8.3, "RPBE": -8.8, "ωB97M-V": -10.2}, "spread_in_decades": 2.3}, {"celsius": 400, "log10_per_second": {"r²SCAN+rVV10": -6.0, "CCSD(T) on a cluster": -7.1, "HSE06-D3(BJ)": -6.0, "rev-vdW-DF2": -5.2, "RPBE": -5.6, "ωB97M-V": -6.8}, "spread_in_decades": 1.9}]}]}, "notes": ["A separate search over sites and conformers found no product of this equation alone that lies more than 0.05 eV below this path's."], "states": {"about": "All of these are r²SCAN+rVV10's, unless a key names another method. An atom's number is its place in the cell, and a bonded neighbour is any atom within about 1.3 times the sum of the covalent radii, which at a saddle can be a mere contact. Energies count from the surface before the step, with any arriving gas far away. An imaginary wavenumber is from DFT's curvature along a direction that the optimiser's model gave, so its size is a lower limit. Stiff vibrations are the harmonic ones above 1300 cm⁻¹, of the atoms around the reacting bonds alone. A slab's gap and edges are those of the whole thin slab at its k-points, surface states and underside included, so they aren't the material's own. Where a molecule has no bound empty level, its LUMO is a state of its box. The dipole is the whole cell's, and is positive where its positive end is on top.", "in_order": [{"state": "the surface before the step", "is": "a minimum", "energy_eV": 0.0, "lengths_Å": {"H121–N124": 2.71, "Si112–C116": 2.75, "C116–H121": 1.09, "Si112–N124": 1.69}, "bonded_neighbours_Å": {"Si112": "H113 1.48, O104 1.63, N124 1.69, N115 1.76", "C116": "H121 1.09, H120 1.09, H122 1.10, N115 1.47", "H121": "C116 1.09", "N124": "C123 1.45, C125 1.45, Si112 1.69"}, "bader_charges_e": {"Si112": 3.16, "C116": 0.36, "H121": 0.01, "N124": -1.57}, "gap_eV": {"r²SCAN+rVV10": 4.43, "HSE06-D3(BJ)": 5.27}, "band_edges_from_the_vacuum_eV": {"r²SCAN+rVV10": {"highest_filled": -5.44, "lowest_empty": -1.01}, "HSE06-D3(BJ)": {"highest_filled": -6.13, "lowest_empty": -0.86}}, "dipole_e_Å": 0.44}, {"state": "the path's start", "is": "a minimum", "energy_eV": 0.01, "lengths_Å": {"H121–N124": 2.74, "Si112–C116": 2.76, "C116–H121": 1.09, "Si112–N124": 1.69}}, {"state": "the saddle", "is": "a saddle", "energy_eV": 2.59, "lengths_Å": {"H121–N124": 1.14, "Si112–C116": 2.22, "C116–H121": 1.75, "Si112–N124": 1.86}, "angles_deg": {"C116–H121–N124": 136, "Si112–N124–H121": 80, "H121–C116–Si112": 59, "N124–Si112–C116": 82}, "imaginary_wavenumber_per_cm": 728, "bonded_neighbours_Å": {"Si112": "H113 1.47, O104 1.64, N115 1.71, N124 1.86, C116 2.22", "C116": "H122 1.09, H120 1.09, N115 1.51, Si112 2.22", "H121": "N124 1.14", "N124": "H121 1.14, C125 1.47, C123 1.47, Si112 1.86"}, "bader_charges_e": {"Si112": 3.12, "C116": -0.15, "H121": 0.43, "N124": -1.41}, "gap_eV": {"r²SCAN+rVV10": 3.38, "HSE06-D3(BJ)": 4.09}, "dipole_e_Å": 0.27}, {"state": "the path's end", "is": "a minimum", "energy_eV": 1.42, "lengths_Å": {"H121–N124": 1.02, "Si112–C116": 1.83, "C116–H121": 3.23, "Si112–N124": 2.0}, "bonded_neighbours_Å": {"Si112": "H113 1.48, O104 1.61, C116 1.83, N115 1.87, N124 2.00", "C116": "H122 1.09, H120 1.09, N115 1.52, Si112 1.83", "H121": "N124 1.02", "N124": "H121 1.02, C125 1.48, C123 1.49, Si112 2.00"}, "bader_charges_e": {"Si112": 3.09, "C116": -0.47, "H121": 0.37, "N124": -1.21}, "gap_eV": {"r²SCAN+rVV10": 5.08, "HSE06-D3(BJ)": 5.6}, "dipole_e_Å": 1.17, "other_bonds_since_the_reactants": "H101–N115 formed, and O98–H101 parted"}, {"state": "the surface after the step", "is": "a minimum", "lengths_Å": {"Si112–C116": 1.82}, "stiff_vibrations_per_cm": [1303, 1448, 2297, 2452, 3059, 3138], "bonded_neighbours_Å": {"Si112": "H113 1.47, O104 1.60, N115 1.72, C116 1.82", "C116": "H120 1.09, H122 1.09, N115 1.53, Si112 1.82"}, "bader_charges_e": {"Si112": 3.02, "C116": -0.44}, "gap_eV": {"r²SCAN+rVV10": 5.01, "HSE06-D3(BJ)": 5.86}, "band_edges_from_the_vacuum_eV": {"r²SCAN+rVV10": {"highest_filled": -6.17, "lowest_empty": -1.16}, "HSE06-D3(BJ)": {"highest_filled": -6.83, "lowest_empty": -0.97}}, "dipole_e_Å": 0.28}, {"state": "the leaving gas", "is": "a molecule of C₂H₇N", "lengths_Å": {"H121–N124": 1.01}, "bonded_neighbours_Å": {"H121": "N124 1.01", "N124": "H121 1.01, C123 1.45, C125 1.45"}, "bader_charges_e": {"H121": 0.34, "N124": -1.03}, "homo_lumo_gap_eV": {"r²SCAN+rVV10": 5.15, "HSE06-D3(BJ)": 5.61}}]}, "structures": {"about": "Positions in Å of the reacting groups and the atoms that hold them, with the vacuum along +z. The slab is periodic in its plane, so two bonded atoms may be printed a cell apart. The minima and saddles are r²SCAN+rVV10's.", "the path's start": "O104 4.88 11.56 14.17; Si112 4.49 11.75 15.74; H113 5.38 10.90 16.57; N115 2.84 11.14 15.84; C116 1.98 11.69 16.89; H120 0.95 11.39 16.70; H121 2.04 12.78 16.90; H122 2.26 11.32 17.89; C123 5.48 13.75 17.38; N124 4.64 13.35 16.27; C125 4.05 14.46 15.55; H126 5.93 12.89 17.86; H127 4.90 14.30 18.13; H128 6.29 14.41 17.03; H129 4.83 15.10 15.11; H130 3.42 14.11 14.74; H131 3.43 15.08 16.20", "the saddle": "O104 4.94 11.60 14.20; Si112 4.37 11.48 15.72; H113 5.34 10.73 16.54; N115 2.78 10.84 15.75; C116 2.64 11.49 17.11; H120 1.68 12.02 17.17; H121 3.74 12.85 17.06; H122 2.68 10.74 17.90; C123 5.85 13.56 16.90; N124 4.53 13.24 16.33; C125 4.00 14.31 15.47; H126 6.11 12.81 17.64; H127 5.81 14.54 17.36; H128 6.60 13.56 16.11; H129 4.65 14.47 14.61; H130 3.00 14.05 15.12; H131 3.94 15.24 16.04", "the path's end": "O104 4.92 11.64 14.16; Si112 4.67 11.11 15.65; H113 5.23 9.82 16.10; N115 2.86 10.63 15.57; C116 3.21 11.71 16.58; H120 2.72 12.65 16.33; H121 6.36 11.81 17.29; H122 3.00 11.41 17.61; C123 7.52 11.64 15.63; N124 6.28 12.08 16.31; C125 6.14 13.56 16.26; H126 7.58 10.55 15.65; H127 8.40 12.06 16.12; H128 7.49 11.98 14.60; H129 6.05 13.86 15.22; H130 5.24 13.85 16.80; H131 7.01 14.04 16.69"}, "notes_on_the_results": {"doubts": ["By the path's end, H101–N115 formed, and O98–H101 parted too. The equation doesn't show that, and the energies include it.", "Another proposed path, which might be lower, came to nothing in DFT. It reacted in another way first."]}, "run_times": ["search for the lowest product with the learned potential PET-MAD and D3(BJ), 2 runs (131 to 141 atoms): 390 to 1,031 s each on 16 vCPUs (AMD EPYC).", "first guesses at the step's saddles with the learned potential PET-MAD and D3(BJ), 2 runs (131 to 141 atoms): 805 to 872 s each on 16 vCPUs (AMD EPYC, Intel Xeon).", "relaxations with a learned potential, and not DFT, 2 runs (121 to 131 atoms): 14 to 68 s each on one shared H100.", "checks of the proposed structures with the learned potential PET-MAD and D3(BJ), 3 runs (131 to 141 atoms): 73 to 271 s each on 8 vCPUs (AMD EPYC).", "r²SCAN+rVV10 relaxation in our DFT code, with the learned potential PET-MAD choosing the steps, 11 runs (112 to 131 atoms): 32 to 126 s each on 16 vCPUs (AMD EPYC, Intel Xeon).", "r²SCAN+rVV10 single point in our DFT code, with a search for lower electronic states, 14 runs (112 to 131 atoms): 43 to 227 s each on 16 vCPUs (AMD EPYC, Intel Xeon).", "r²SCAN+rVV10 relaxation of a molecule in our DFT code, with the learned potential PET-MAD choosing the steps, 3 runs (10 to 29 atoms): 20 to 43 s each on 8 vCPUs (AMD EPYC).", "r²SCAN+rVV10 single point of a molecule in our DFT code, with a search for lower electronic states, 3 runs (10 to 29 atoms): 19 to 45 s each on 8 vCPUs (AMD EPYC).", "search for the step's paths with the learned potential PET-MAD and D3(BJ) (131 atoms): 7,782 s on 16 vCPUs (AMD EPYC).", "searches for saddles and their ends with a learned potential, and not DFT, 3 runs (131 atoms): 55 to 263 s each on one shared H100.", "turning groups about their bonds, with no energies: 3 s on 4 vCPUs (AMD EPYC).", "r²SCAN+rVV10 search for saddles and their ends in our DFT code, with the learned potential PET-MAD choosing the steps, 2 runs (131 atoms): 255 to 5,902 s each on 16 vCPUs (AMD EPYC).", "rev-vdW-DF2 single point of a molecule in our DFT code, with a search for lower electronic states (10 atoms): 15 s on 8 vCPUs (AMD EPYC).", "RPBE single point of a molecule in our DFT code, with a search for lower electronic states (10 atoms): 8 s on 8 vCPUs (AMD EPYC).", "HSE06-D3(BJ) single point of a molecule in our DFT code, with a search for lower electronic states (10 atoms): 19 s on 8 vCPUs (AMD EPYC).", "ωB97M-V single point of a molecule in our DFT code, with a search for lower electronic states (10 atoms): 45 s on 8 vCPUs (AMD EPYC).", "rev-vdW-DF2 single point in our DFT code, with a search for lower electronic states (131 atoms): 39 s on 16 vCPUs (AMD EPYC).", "RPBE single point in our DFT code, with a search for lower electronic states (131 atoms): 29 s on 16 vCPUs (AMD EPYC).", "HSE06-D3(BJ) single point in our DFT code, with a search for lower electronic states (131 atoms): 14 s on one H200.", "ωB97M-V single point in our DFT code, with a search for lower electronic states (131 atoms): 28 s on one H200.", "rev-vdW-DF2 single points on 3 structures in our DFT code, with a search for lower electronic states (131 atoms): 176 s on 16 vCPUs (Intel Xeon).", "RPBE single points on 3 structures in our DFT code, with a search for lower electronic states (131 atoms): 121 s on 16 vCPUs (AMD EPYC).", "HSE06-D3(BJ) single points on 3 structures in our DFT code, with a search for lower electronic states (131 atoms): 682 s on 16 vCPUs (AMD EPYC).", "ωB97M-V single points on 3 structures in our DFT code, with a search for lower electronic states (131 atoms): 2,025 s on 16 vCPUs (AMD EPYC).", "r²SCAN+rVV10 force constants by finite differences in our DFT code, 4 runs (121 to 131 atoms): 802 to 2,068 s each on 16 vCPUs (AMD EPYC, Intel Xeon).", "r²SCAN+rVV10 force constants by finite differences in our DFT code (10 atoms): 179 s on 8 vCPUs (AMD EPYC).", "single points of a molecule or a capped cluster in HSE06-D3(BJ), ωB97M-V, r²SCAN+rVV10, in a triple-zeta basis, in our DFT code, 5 runs (10 to 28 atoms): 3 to 21 s each on 8 vCPUs (AMD EPYC).", "CCSD(T) of a molecule or a capped cluster in a triple-zeta basis, with MP2 in a quadruple-zeta one, in our DFT code, 3 runs (28 atoms): 156 to 357 s each on 32 vCPUs (Intel Xeon).", "CCSD(T) of a molecule or a capped cluster in a triple-zeta basis, with MP2 in a quadruple-zeta one, in our DFT code (18 atoms): 42 s on 16 vCPUs (AMD EPYC).", "CCSD(T) of a molecule or a capped cluster in a triple-zeta basis, with MP2 in a quadruple-zeta one, in our DFT code (10 atoms): 10 s on 8 vCPUs (AMD EPYC)."]}